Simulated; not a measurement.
{"formula": "RbCe2S6", "space_group": "Immm", "property": "relaxed structure and formation energy", "method": {"name": "r²SCAN+rVV10", "program": "dft", "known_error": "On compounds with a large volume per atom in our tests, it missed measured formation enthalpies by 0.06 eV per atom and volumes by 1.7% on average. Its competing phases and elements may have used any of our builds. Put on one zero, their energies agreed within 0.13 meV per atom in nine of ten, but about one magnetic run in fifty ended in another state."}, "notes": ["A learned potential took the relaxation's first steps, and DFT finished it. No distortion of lower symmetry was looked for, except any that an order of spins or orbitals brings, so the crystal may be unstable against one.", "The hull is built from a list of measured and predicted phases of these elements, in the same method. Most of those were relaxed by a learned potential and then loosely by DFT, which in a few left the potential's cell as it was.", "The states at the Fermi level are averaged over about 0.1 eV.", "A label such as S1 counts that element's sites, in the structure's order.", "The formation energy is relative to bcc Rb, fcc Ce and orthorhombic S₈.", "Our list of phases has no other structure of this formula, so none was compared.", "r²SCAN leaves the 4f electron of trivalent Ce at the Fermi level, which can make an insulator a metal. A partly filled 4f shell has several states in r²SCAN, and a calculation can end in one that is up to 0.1 eV per atom above the lowest.", "r²SCAN+rVV10 can give a metal moments that are too large, or that the real one lacks, and can choose the wrong order.", "The moment on Ce is the spin alone, without the orbital moment, which opposes the spin and is usually larger."], "caution": "Some of these results are doubtful; see the notes after them.", "structure": {"cell": {"a": 4.086, "b": 5.452, "c": 20.947}, "sites": [["Rb", "2a", 0, 0, 0], ["Ce", "4j", 0.5, 0, 0.3148], ["S", "4i", 0, 0, 0.2232], ["S", "8l", 0, 0.1906, 0.3976]], "relaxed_in": "r²SCAN+rVV10", "before_relaxation": {"source": "a guess, made by putting other elements into another crystal's structure, and relaxing or resizing it with learned potentials", "space_group": "Immm", "cell": {"a": 4.137, "b": 5.508, "c": 21.438}, "sites": [["Rb", "2a", 0, 0, 0], ["Ce", "4j", 0.5, 0, 0.313], ["S", "4i", 0, 0, 0.2245], ["S", "8l", 0, 0.1878, 0.3954]]}}, "values": {"formation_energy_eV_per_atom": -1.725, "energy_above_hull_meV_per_atom": 0, "cohesive_energy_eV_per_atom": 4.83, "band_gap_eV": 0.0, "states_at_fermi_level_per_eV_per_atom": 0.52, "unenhanced_sommerfeld_coefficient_mJ_per_K2_per_mol_of_atoms": 1.23, "density_g_per_cm3": 3.97, "volume_Å3_per_atom": 25.93, "magnetic_order": "ferromagnetic", "kind_of_order_is_decided_in_this_method": false, "net_moment_μB_per_formula_unit": 1.0, "dimensions_of_bonding": 3, "is_polar": false, "nearest_neighbours_Å": {"S–S": 2.08, "Ce–S": 2.8, "Rb–S": 3.41}, "neighbours": {"Rb": "8 S at 3.41 Å [RbS₈ cube]", "Ce": "8 S (2 at 2.80, 2 at 2.84 and 4 at 2.87 Å)", "S1": "4 Ce (2 at 2.80 and 2 at 2.84 Å)", "S2": "1 S at 2.08 Å, 2 Ce at 2.87 Å and 2 Rb at 3.41 Å"}, "lowest_mixture_of_other_formulas": [{"formula": "Ce3S5", "space_group": "Pnma", "share_of_atoms": 0.444, "formation_energy_eV_per_atom": -2.321, "structure_is_by_analogy": true}, {"formula": "Rb2S5", "space_group": "P2_12_12_1", "share_of_atoms": 0.389, "formation_energy_eV_per_atom": -0.74, "structure_is_from": "the Materials Project"}, {"formula": "CeS2", "space_group": "P2_1/c", "share_of_atoms": 0.167, "formation_energy_eV_per_atom": -2.07, "structure_is_from": "the Materials Project"}], "energy_above_that_mixture_meV_per_atom": -61}, "notes_on_the_results": {"notes": ["Through its 8 S, Ce shares faces with 2 Ce, edges with 4 Ce, and corners with 2 Ce. That count leaves out Rb.", "The relaxed crystal is itself among the listed phases, one built by analogy with a form of RbTh₂Se₆.", "The magnetic order is undecided, since the lowest states are too close to rank with confidence."]}, "run_times": {"relaxation_and_ground_state": ["The learned potential PET-MAD, first guess at the structure, which DFT may not use (9 atoms): 10 s on 4 vCPUs (AMD EPYC).", "r²SCAN+rVV10 single point, 2 runs (9 atoms): 5 s (200 k-points, light settings) and 8 s (48 k-points, spin-polarised) on 4 vCPUs (AMD EPYC).", "r²SCAN+rVV10 single point, 17 runs (spin-polarised): from 6 s (9 atoms, 200 k-points, light settings) to 48 s (36 atoms, 60 k-points, light settings) on 16 vCPUs, summing to 3.9 min.", "r²SCAN+rVV10 relaxation (9 atoms, 160 k-points, spin-polarised, 6 steps): 18 s on 16 vCPUs (AMD EPYC).", "r²SCAN+rVV10 single point with band energies, 3 runs (9 atoms, 400 k-points, spin-polarised): from 15 s (bands at 22 k-points) to 17 s (bands at 176 k-points) on 16 vCPUs (AMD EPYC), summing to 48 s.", "Together these used 82 vCPU-minutes."]}}